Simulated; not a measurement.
{"formula": "LuV2O6", "space_group": "P-1", "property": "magnetic ground state among collinear orders", "method": {"name": "r²SCAN+U (U = 1 eV on V)", "program": "dft", "known_error": "On oxides and halides with a U in our tests, it told rightly whether a magnet has a net moment or is an antiferromagnet in 158 of 184, missed measured ordered moments by 0.3 μB on average, and gave an order to 10 of 11 that really have none. Its competing phases and elements may have used one too. Put on one zero, their energies agreed within 0.13 meV per atom in nine of ten, but about one magnetic run in fifty ended in another state."}, "notes": ["The moments are spins alone, and a site's is that within a sphere whose radius is about 0.4 of its atom's shortest bond.", "A label such as V2 counts that element's sites, in the structure's order.", "A U can give moments to a compound with one d electron that really has none, as it does the metal SrVO₃, and VO₂, whose ions really pair.", "With a U, an order of the d orbitals can distort a crystal far more than it really does."], "caution": "Some of these results are doubtful; see the notes after them.", "values": {"magnetic_order": "antiferromagnetic", "kind_of_order_is_decided_in_this_method": false, "net_moment_μB_per_formula_unit": 0.0, "site_moments_μB": {"V2": [0.7, -0.7], "O5": [0.07, -0.07]}, "list_of_orders": [{"order": "spins opposed in none of the V–V pairs at 3.07 Å, none at 3.14 Å, none at 3.61 Å, none at 4.74 Å and 1/3 at 5.05 Å", "energy_meV_per_magnetic_atom": -4.4}, {"order": "parallel spins", "energy_meV_per_magnetic_atom": 0}, {"order": "spins opposed in all of the V–V pairs at 3.07 Å, none at 3.14 Å, none at 3.61 Å, all at 4.74 Å and 2/3 at 5.05 Å", "energy_meV_per_magnetic_atom": 3.9}, {"order": "spins opposed in none of the V–V pairs at 3.07 Å, all at 3.14 Å, none at 3.61 Å, none at 4.74 Å and 2/3 at 5.05 Å", "energy_meV_per_magnetic_atom": 4.4}, {"order": "spins opposed in none of the V–V pairs at 3.07 Å, half at 3.14 Å, all at 3.61 Å, all at 4.74 Å and half at 5.05 Å", "energy_meV_per_magnetic_atom": 147}]}, "structure": {"cell": {"a": 5.083, "b": 6.584, "c": 7.247, "alpha": 74.67, "beta": 69.52, "gamma": 69.78}, "sites": [["Lu", "2i", 0.0266, 0.0337, 0.2197], ["V", "2i", 0.2476, 0.3572, 0.3547], ["V", "2i", 0.2823, 0.3794, 0.8333], ["O", "2i", 0.1415, 0.3836, 0.1238], ["O", "2i", 0.1774, 0.4487, 0.5865], ["O", "2i", 0.188, 0.1199, 0.8971], ["O", "2i", 0.1988, 0.1053, 0.4491], ["O", "2i", 0.3478, 0.7061, 0.2243], ["O", "2i", 0.381, 0.6923, 0.7439]], "relaxed_in": "r²SCAN+U (U = 1 eV on V)", "starting_structure": "a calculated one from the Alexandria database"}, "ground_state": {"method": "r²SCAN+U", "program": "dft", "energy_above_hull_meV_per_atom": 65}, "notes_on_the_results": {"notes": ["As its structure relaxed, its spins took another pattern, or gathered on other atoms, than in any order that was first compared. In most such crystals with a gap, another of our runs found a state with parallel spins that lay nearly as low, or lower. So its lead over parallel spins may not measure their coupling, and the kind of order isn't decided.", "By their coarse meshes of k-points, the list's energies can be several meV off.", "The crystal's relaxation began in space group C2/m with 9 atoms in the primitive cell, and didn't keep that symmetry.", "Spins are parallel out to 4.63 Å, and opposed in all of the V2–V2 pairs at 4.65 Å and in all at 5.04 Å. The spins form alternating (0 1 −1) layers, 4.2 Å apart.", "This is the lowest state found from 14 collinear starts. The list's distances and energies, per magnetic atom, are from rougher runs with fewer k-points, on the structure relaxed from parallel spins. The order that ends lowest has none at 3.14 Å, half at 4.74 Å and 1/3 at 5.05 Å opposed. With the two compared states relaxed and with the full k-points, this state lies 252 meV per magnetic atom below parallel spins. The order that is lowest in the list ends 248 meV per magnetic atom above this one. The list leaves out further states, from +8.1 up. The atoms that count as magnetic here are half of the V.", "This order ends lower than any in the list, after a relaxation that strains the crystal by up to 1.5% and shifts atoms by up to 0.30 Å.", "Parallel spins stay a metal, where this order has a gap. They may have missed a filling of the orbitals that would give them one too, so the difference between the two may not be a coupling of the spins.", "The electrons with a U may settle in several states, and this is the lowest that a search found in this cell. The orbitals with a U have less symmetry than the starting structure, and the atoms were free to follow."]}}